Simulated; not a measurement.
{"material": "amorphous Al₄₄Nb₂₉Hf₂₇ oxide", "family": "amorphous high-κ oxides", "design": {"base": "Al", "second": "Hf", "second_percent": 27, "third": "Nb", "third_percent": 29, "fourth": null, "fourth_percent": 0, "nitrogen": 0}, "nominal_atomic_percent": {"Al": 15.04, "Hf": 9.23, "Nb": 9.91, "O": 65.81}, "method": "One cell of this glass, which learned potentials quenched from the melt and DFT then relaxed. One cell's values scatter about the glass's. Springs kept the hot anions from pairing. So fast a quench leaves more disorder than a real glass has, and the composition may really crystallise or unmix. VASP then calculated the cells in r²SCAN+rVV10 at one k-point, without spin. A cell counts as relaxed if no force is over 0.15 eV/Å. A learned potential proposes how the ions follow a strain or a field, and directions in which it slides are pinned. That can leave one cell's modulus a fifth too high. The moduli are Voigt's averages, an upper bound. Neighbours are counted within 1.32 times the cation's usual distance to its three nearest anions, and their means are over the cations. The mean bond length averages each kind of bond's median. The formation energy is from the elements' crystals and molecules, whose runs had their own cutoff and k-meshes, with no correction. The electrons' responses are plain r²SCAN's. The spectrum is of independent electrons on a finer mesh, with the empty bands raised by HSE06's shift. Tauc's line is fitted where α is 30,000 to 200,000 per cm, and no gap is given where it ends well below the cells' lowest transitions. The index is at 633 nm, from ε∞ in a finite field, with that spectrum's dispersion.", "check_against_measurements": {"summary": "Against measurements on dense films and bulk glasses of oxides and oxynitrides, this method's mean error, and its root-mean-square error in a change, were: density 1% low and 5% (45 cases); Young's modulus 18% low and 21% (29 cases); index 1% high and 3% (34 cases); dielectric constant κ 3% low and 37% (76 cases); Tauc gap 13% low and 23% (31 cases, and 1 with no value). Over amorphous materials of all sorts, they were 1% high and 2% for 50 bond lengths, and 1% high and 13% for 53 coordination numbers. No formation energy or thermal conductivity was compared.", "properties": {"density": {"bar": "met", "least_change_taken_as_resolved": "12%"}, "Young's modulus": {"bar": "missed, with an error in a change of 21% (23% among films), against a bar of 11% and 64% for predicting no change", "least_change_taken_as_resolved": "26%"}, "refractive index": {"bar": "missed, with an error in a change of 4.1% among films, against a bar of 3.5% and 19% for predicting no change", "least_change_taken_as_resolved": "7%"}, "dielectric constant κ": {"bar": "missed, with an error in a change of 37% (45% among films), against a bar of 15% and 90% for predicting no change", "least_change_taken_as_resolved": "57%"}, "Tauc gap": {"bar": "missed, with an error in a change of 23%, against a bar of 9% and 39% for predicting no change", "least_change_taken_as_resolved": "26%"}, "mean bond length": {"bar": "missed, with an error in a change of 2.7% among films, against a bar of 2% and 22% for predicting no change", "least_change_taken_as_resolved": "4%"}, "mean coordination number": {"bar": "missed, with an error in a change of 13% (15% among films), against a bar of 10% and 69% for predicting no change", "least_change_taken_as_resolved": "17%"}}}, "atoms_in_the_cell": {"Al": 14, "Hf": 9, "Nb": 10, "O": 64}, "density_g_per_cm3": 5.592, "youngs_modulus_gpa": 122.071, "mean_coordination": 5.545, "mean_bond_length_angstrom": 1.971, "formation_energy_ev_per_atom": -3.215, "static_dielectric_constant": 13.796, "refractive_index": 1.99, "tauc_gap_ev": 4.538, "bulk_modulus_gpa": 95.964, "shear_modulus_gpa": 47.388, "electronic_dielectric_constant": 3.827, "hse06_gap_between_levels_at_gamma_ev": 4.575, "failures": [], "structure_from_the_learned_potential": {"cubic_cell_side_angstrom": 10.565, "positions_angstrom": {"Al": [[3.59, 1.168, 5.446], [5.11, 8.664, 5.82], [10.203, 10.289, 9.312], [8.108, 3.975, 5.787], [6.075, 2.823, 7.157], [2.642, 6.598, 7.099], [9.648, 9.896, 4.761], [2.633, 9.787, 0.058], [8.665, 1.931, 9.86], [2.503, 9.204, 7.74], [7.977, 8.983, 7.385], [8.436, 1.302, 6.906], [10.497, 10.467, 1.674], [0.532, 4.016, 9.114]], "Hf": [[3.11, 3.415, 7.34], [8.125, 4.488, 0.425], [7.67, 9.404, 0.37], [4.934, 2.778, 10.123], [2.709, 6.256, 10.027], [6.574, 2.804, 2.787], [2.172, 7.961, 2.503], [4.353, 4.761, 2.017], [0.894, 4.929, 2.013]], "Nb": [[5.083, 5.34, 5.205], [5.463, 10.435, 8.678], [9.629, 2.317, 3.579], [0.934, 1.063, 6.718], [4.83, 10.31, 3.154], [2.616, 1.836, 1.842], [10.048, 6.253, 6.66], [6.053, 7.59, 2.677], [5.856, 6.746, 9.937], [9.152, 7.29, 2.618]], "O": [[6.442, 4.425, 6.114], [9.393, 8.894, 1.511], [4.388, 1.388, 8.756], [10.179, 5.16, 8.112], [3.625, 9.605, 9.138], [1.159, 4.941, 10.534], [7.114, 2.795, 10.168], [2.592, 3.665, 2.47], [9.091, 0.5, 0.315], [9.411, 8.279, 4.17], [9.664, 3.37, 10.066], [3.472, 8.179, 6.56], [9.816, 1.921, 5.684], [3.534, 0.042, 1.395], [9.469, 5.517, 1.553], [7.548, 6.624, 3.444], [2.856, 2.23, 0.078], [6.049, 9.338, 1.73], [7.314, 5.638, 9.573], [6.384, 0.364, 10.18], [8.692, 9.27, 9.045], [1.313, 2.677, 8.171], [2.335, 5.075, 8.272], [2.776, 0.265, 6.831], [4.443, 6.605, 8.813], [3.433, 5.159, 6.099], [7.946, 2.993, 7.204], [2.434, 8.095, 0.519], [6.177, 9.161, 7.227], [6.122, 8.788, 4.152], [9.467, 1.159, 8.394], [1.138, 9.538, 2.613], [0.857, 10.046, 8.02], [4.997, 3.72, 8.281], [8.736, 7.503, 6.981], [3.495, 1.198, 3.607], [5.626, 6.935, 5.841], [0.733, 1.605, 2.069], [4.605, 10.283, 5.138], [6.263, 8.527, 9.631], [2.129, 2.326, 5.788], [7.506, 7.433, 1.172], [6.632, 1.077, 7.523], [4.616, 2.435, 6.163], [9.263, 5.163, 5.396], [4.147, 4.633, 10.544], [8.55, 2.792, 2.043], [0.525, 6.721, 2.937], [4.813, 6.213, 3.464], [9.473, 0.378, 3.31], [8.575, 10.194, 6.198], [5.216, 3.866, 3.818], [4.843, 2.622, 1.611], [1.991, 7.557, 8.524], [4.975, 6.78, 1.049], [7.891, 2.922, 4.403], [0.902, 10.292, 0.041], [6.313, 0.875, 3.12], [2.636, 5.991, 1.758], [6.514, 4.571, 1.622], [0.174, 3.755, 3.522], [0.644, 10.357, 5.399], [3.961, 8.52, 3.084], [1.161, 6.707, 6.075]]}}, "structure_relaxed_by_dft": {"cubic_cell_side_angstrom": 10.535, "positions_angstrom": {"Al": [[3.596, 1.178, 5.426], [5.099, 8.631, 5.788], [10.164, 10.244, 9.279], [8.142, 3.959, 5.762], [6.096, 2.849, 7.135], [2.676, 6.539, 7.118], [9.59, 9.852, 4.75], [2.593, 9.754, 0.073], [8.687, 1.946, 9.834], [2.478, 9.149, 7.711], [7.934, 8.963, 7.371], [8.414, 1.305, 6.895], [10.429, 10.43, 1.681], [0.592, 4.044, 9.058]], "Hf": [[3.14, 3.334, 7.382], [8.125, 4.492, 0.402], [7.601, 9.399, 0.371], [4.953, 2.747, 10.098], [2.713, 6.234, 10.044], [6.583, 2.795, 2.762], [2.153, 7.929, 2.527], [4.341, 4.738, 2.017], [0.889, 4.92, 2.027]], "Nb": [[5.087, 5.304, 5.207], [5.381, 10.434, 8.621], [9.631, 2.305, 3.561], [0.938, 1.051, 6.696], [4.825, 10.298, 3.14], [2.598, 1.826, 1.825], [10.044, 6.255, 6.603], [5.993, 7.567, 2.662], [5.838, 6.718, 9.884], [9.097, 7.261, 2.609]], "O": [[6.479, 4.424, 6.089], [9.324, 8.871, 1.508], [4.292, 1.446, 8.657], [10.161, 5.143, 8.041], [3.576, 9.602, 9.118], [1.147, 4.952, 10.527], [7.126, 2.772, 10.149], [2.588, 3.645, 2.46], [9.027, 0.51, 0.332], [9.366, 8.23, 4.179], [9.674, 3.386, 10.021], [3.478, 8.143, 6.549], [9.813, 1.927, 5.676], [3.524, 0.05, 1.383], [9.437, 5.513, 1.56], [7.487, 6.571, 3.409], [2.836, 2.243, 0.07], [5.982, 9.299, 1.697], [7.311, 5.629, 9.515], [6.228, 0.393, 10.161], [8.634, 9.261, 9.028], [1.304, 2.629, 8.152], [2.31, 4.992, 8.307], [2.776, 0.243, 6.797], [4.416, 6.563, 8.758], [3.463, 5.112, 6.154], [7.963, 2.998, 7.195], [2.407, 8.07, 0.539], [6.139, 9.152, 7.203], [6.132, 8.78, 4.129], [9.445, 1.147, 8.377], [1.133, 9.518, 2.59], [0.851, 9.991, 7.994], [5.042, 3.728, 8.284], [8.746, 7.516, 6.965], [3.486, 1.202, 3.597], [5.633, 6.912, 5.814], [0.696, 1.611, 2.078], [4.609, 10.265, 5.126], [6.222, 8.513, 9.586], [2.146, 2.309, 5.779], [7.443, 7.409, 1.143], [6.612, 1.099, 7.521], [4.637, 2.446, 6.137], [9.251, 5.178, 5.327], [4.134, 4.6, 10.522], [8.554, 2.819, 2.029], [0.506, 6.706, 2.939], [4.766, 6.196, 3.468], [9.431, 0.362, 3.3], [8.524, 10.18, 6.182], [5.236, 3.864, 3.803], [4.832, 2.596, 1.612], [1.994, 7.51, 8.515], [4.917, 6.763, 1.014], [7.879, 2.888, 4.393], [0.869, 10.268, 0.047], [6.338, 0.857, 3.081], [2.63, 5.975, 1.782], [6.486, 4.548, 1.569], [0.198, 3.746, 3.542], [0.619, 10.298, 5.388], [3.954, 8.506, 3.087], [1.215, 6.672, 6.054]]}}, "run_times": ["melt and quench on the learned potential PET-MAD-S 1.6 (with VASP's single points, to correct its pressure), 6 runs (97 to 103 atoms): 3,632 to 4,290 s each on 4 vCPUs (Intel Xeon).", "r²SCAN+rVV10 relaxation in VASP, 6 runs (97 to 103 atoms): 368 to 668 s each on 16 vCPUs (AMD EPYC, Intel Xeon).", "r²SCAN response to a field in VASP, 4 runs (97 to 103 atoms): 1,096 to 1,608 s each on 16 vCPUs (AMD EPYC, Intel Xeon).", "r²SCAN+rVV10 force constants in VASP, 4 runs (97 to 103 atoms): 484 to 662 s each on 16 vCPUs (Intel Xeon).", "r²SCAN+rVV10 elastic constants in VASP, 6 runs (97 to 103 atoms): 621 to 1,535 s each on 16 vCPUs (AMD EPYC, Intel Xeon).", "HSE06 levels in VASP, 4 runs (97 to 103 atoms): 145 to 251 s each on 16 vCPUs (AMD EPYC, Intel Xeon).", "r²SCAN optical spectrum in VASP, 4 runs (97 to 103 atoms): 485 to 866 s each on 16 vCPUs (AMD EPYC, Intel Xeon)."]}